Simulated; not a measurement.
{"formula": "Mo0.238V0.762Si2", "space_group": "P6_222", "property": "random alloy", "of": {"alloy": "Mo1-xVxSi2", "x": 0.762}, "method": {"name": "r²SCAN on a special quasirandom cell of 63 atoms, at 0 K and without the entropy of mixing", "program": "The DFT code, and icet 4.0 for the arrangement", "known_error": "We have no test on such alloys, and in our tests on eight alloys of two metals, the mixing energy missed the measured or fitted one by 17 meV per atom on average, and by 48 in Cu–Au."}, "notes": ["The distances are means over each shared site's 10 nearest atoms.", "The formation energy is relative to bcc Mo, bcc V and diamond Si."], "structure": {"cell": {"a": 4.556, "c": 6.36}, "sites": [[{"Mo": 0.238, "V": 0.762}, "3c", 0.5, 0, 0], ["Si", "6i", 0.1623, 0.3246, 0]], "relaxed_in": "r²SCAN", "starting_structure": "one between the relaxed MoSi2 and VSi2, both begun in the structure of MoSi2, which is a calculated one from the Materials Project"}, "values": {"mixing_energy_meV_per_atom": 0.4, "interaction_parameter_eV_per_shared_site": 0.007, "formation_energy_eV_per_atom": -0.458, "net_spin_moment_μB_per_atom": 0.0, "density_g_per_cm3": 5.13, "volume_Å3_per_atom": 12.7, "volume_above_vegards_law_percent": 0.2, "mean_nearest_neighbour_distances_Å": {"Mo–Si": 2.61, "V–Si": 2.57}}, "ground_state": {"method": "r²SCAN", "program": "dft", "energy_above_hull_meV_per_atom": 8}, "notes_on_the_results": {"notes": ["The cell has no gap in r²SCAN, so HSE06 wasn't run.", "Among measured and predicted phases the hull is of VSi2 (P6_222) and MoSi2 (I4/mmm), and lies 8 meV per atom below the end members in this structure, from which the mixing energy is taken.", "The mixing energy takes the end members on the cell's own k-points, and would be 0.5 meV per atom with them on their usual meshes. In our tests on small cells of metals, the k-points left errors of up to 4 meV per atom in the mixing energy.", "The cell's spins were started in the ferromagnetic order that was found for VSi2. No other start was tried, so a lower state may exist, and a real alloy's spins may be disordered. The mixing energy is taken from each end member's own lowest state, which for MoSi2 has no moments.", "The cell ended with next to no moment.", "The structure is the supercell's average, in MoSi2's symmetry, and the atoms lie up to 0.05 Å from its sites. A learned potential took the relaxation's first steps, and DFT finished it."]}, "run_times": {"this_property": ["r²SCAN single point, 3 runs (9 atoms): from 5 s (100 k-points, spin-polarised) to 56 s (784 k-points) on 4 vCPUs, summing to 68 s.", "r²SCAN relaxation (9 atoms, 245 k-points, 5 steps): 14 s on 4 vCPUs (AMD EPYC 7R43).", "r²SCAN single point with band energies, 2 runs (9 atoms, 245 k-points): 5 s (bands at 11 k-points) and 9 s (bands at 95 k-points) on 4 vCPUs (AMD EPYC 9R45).", "The learned potential PET-OMat, first guess at the structure, which DFT may not use (9 atoms): 6 s on 4 vCPUs (AMD EPYC).", "r²SCAN single point, 10 runs: from 7 s (9 atoms, 384 k-points, light settings) to 2.7 min (9 atoms, 784 k-points, spin-polarised) on 4 vCPUs (Intel Xeon), summing to 6.0 min.", "r²SCAN single point, 4 runs: from 9 s (18 atoms, 192 k-points, spin-polarised, light settings) to 2.0 min (63 atoms, 112 k-points) on 16 vCPUs (Intel Xeon), summing to 2.6 min.", "r²SCAN relaxation (9 atoms, 384 k-points, 5 steps): 18 s on 4 vCPUs (Intel Xeon).", "r²SCAN relaxation, 3 runs: from 6 s (9 atoms, 968 k-points, 4 steps) to 5.9 min (63 atoms, 54 k-points, spin-polarised, 5 steps) on 16 vCPUs (Intel Xeon), summing to 12 min.", "r²SCAN single point with band energies (9 atoms, 968 k-points, bands at 182 k-points, spin-polarised): 17 s on 16 vCPUs (Intel Xeon).", "The learned potential PET-OMat, relaxations of the shaken end members, with the choice of their supercell (63 atoms): 14 s on 4 vCPUs (AMD EPYC).", "icet and the learned potential PET-OMat, search for a special quasirandom structure, and its relaxation to start DFT from (63 atoms): 14 s on 4 vCPUs (AMD EPYC).", "Together these used 4.4 vCPU-hours.", "Its runs, timed or not, include those on its pure end members."]}}